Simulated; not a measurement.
{"material": "amorphous Ga₀.₆Al₀.₄O₁.₅ on monolayer MoS₂", "family": "amorphous insulators on monolayer channels", "design": {"channel": "MoS2", "host": "Ga", "guest": "Al", "share": 0.4, "nitrogen": 0}, "what": "one periodic stack of amorphous Ga₀.₆Al₀.₄O₁.₅ and monolayer MoS₂, with two interfaces", "formula": "Al22Ga32Mo12H8O85S24", "method": "A stack is periodic, with one perfect trigonal prismatic sheet of 12 formula units between the two faces of a film of the insulator. The film was melted and quenched alone by the learned potential PET-MAD, with every mass set to 25 u, and four hydrogens on each face, which extra anions balance (two H₂O in an oxide). Restraints kept it within 21 Å, the anions apart, and each hydrogen on an anion near its face. That potential, with D3's dispersion, laid the sheet on the film and set the stack's height. Then r²SCAN+rVV10 relaxed its atoms for up to about eight steps at Γ, and r²SCAN at one other k-point lined up the sheet and the film's middle by the potentials at their atoms. The insulator's edges are medians over 6 cells of the glass alone, which PET-MAD quenched and r²SCAN relaxed. They are from PBE0 with 1/ε∞ of exact exchange, in one snapshot of PET-MAD's zero-point and 300 K vibrations. The sheet is cut from the 2H crystal, as r²SCAN+rVV10 relaxes that. Its edges are the free sheet's in HSE06, each moved as spin–orbit coupling moves r²SCAN's. The code is our DFT code, but for the crystal, the spin–orbit shifts and the glass's ε∞, which are VASP's.", "check_against_measurements": {"summary": "This method failed its check, against 20 barriers for holes by photoemission on MoS₂ and WS₂ of one or more layers. A change of insulator was 1.31 eV off (root mean square), where 0.5 was allowed and predicting no change gives 1.28. The values were 1.0 eV off, and the worst, one each of TiO₂ and ZnO, 2.5 eV. Three changes of channel on silica were 0.95 eV off, against 0.57. Six conduction edges by internal photoemission were from 0.4 eV too low to 1.4 eV too high. These figures are from before hydrogen was tethered to the anions in the melt. The channel's gap, which the barrier for electrons subtracts, is unchecked, as are the density, the permittivity and the bonds.", "properties": {}}, "caveats": ["The barriers rest on the dipoles of the film's faces, which the potential and the assumed amount of hydrogen set, and the standard errors leave that out. The potential feels no long-range field, and nothing keeps a film unpolarised. So a stack's barriers are for the film's middle, between faces whose own can differ by 2 eV. An insulator that is grown on a sheet may meet it quite differently, and its screening of the sheet's gap isn't included.", "A stack has a gap if r²SCAN gives it over 0.3 eV at its one k-point. The others are averaged in, and the mean is unsound if they are the majority.", "By our own rule, a cell is partly crystallised if its cations' strongest Bragg peak is over half a perfect crystal's. Glassy ones have 0.15 to 0.4 of it, and some lie between.", "The hybrid's gaps of these glasses can miss those of real films by about 2 eV either way. Silica's is 9.9 eV against a measured 8.9 (Afanas'ev and Stesmans, 2000).", "The quick quench leaves defects in some films, such as molecules of water, or silicon with under four anions."], "this_stack": {"electron_barrier_ev": 0.732, "hole_barrier_ev": 2.563, "r2scan_gap_at_one_k_point_ev": 2.128}, "mean_of_all_stacks": {"electron_barrier_ev": 0.703, "hole_barrier_ev": 2.592, "percent_with_a_gap": 100.0}, "partly_crystallised": false, "strongest_bragg_peak_of_the_cations": 0.241, "closest_pair_across_without_hydrogen": {"atoms": "S–O", "angstrom": 3.0}, "hydrogens_on_no_anion": 0, "oxygens_with_two_or_more_hydrogens": 1, "quench_ps": 14.7, "structure_from_learned_potential": {"lattice_angstrom": [[11.0, 0.0, 0.0], [-5.5, 9.526, 0.0], [0.0, 0.0, 26.608]], "sites_fractional": [["Mo", 0.1628, 0.6569, 0.0462], ["S", 0.8303, 0.3241, 0.988], ["S", 0.829, 0.3235, 0.1047], ["Mo", 0.3292, 0.9897, 0.0459], ["S", 0.9961, 0.6572, 0.9881], ["S", 0.9966, 0.6566, 0.105], ["Mo", 0.1623, 0.1566, 0.0467], ["S", 0.8304, 0.823, 0.989], ["S", 0.8298, 0.8237, 0.1053], ["Mo", 0.3291, 0.4903, 0.0464], ["S", 0.9966, 0.1574, 0.9883], ["S", 0.9965, 0.1577, 0.1052], ["Mo", 0.4944, 0.8224, 0.0463], ["S", 0.1626, 0.49, 0.9879], ["S", 0.1629, 0.4909, 0.1048], ["Mo", 0.496, 0.3226, 0.0464], ["S", 0.1617, 0.9898, 0.988], ["S", 0.1638, 0.9906, 0.105], ["Mo", 0.6628, 0.6565, 0.0467], ["S", 0.3288, 0.3231, 0.9881], ["S", 0.329, 0.324, 0.1047], ["Mo", 0.8304, 0.9907, 0.0467], ["S", 0.4964, 0.6566, 0.9881], ["S", 0.4956, 0.6569, 0.1048], ["Mo", 0.6623, 0.1578, 0.0461], ["S", 0.3287, 0.8229, 0.9875], ["S", 0.3289, 0.8238, 0.1046], ["Mo", 0.83, 0.4901, 0.0465], ["S", 0.4956, 0.1565, 0.9874], ["S", 0.4955, 0.1556, 0.1044], ["Mo", 0.9968, 0.8231, 0.0469], ["S", 0.6633, 0.4902, 0.9881], ["S", 0.6635, 0.4902, 0.1049], ["Mo", 0.9962, 0.3236, 0.0466], ["S", 0.6622, 0.9902, 0.9887], ["S", 0.6618, 0.9907, 0.1039], ["O", 0.4677, 0.4874, 0.6392], ["O", 0.1394, 0.4775, 0.4494], ["O", 0.2805, 0.5546, 0.3493], ["O", 0.5748, 0.7993, 0.6464], ["O", 0.8622, 0.9001, 0.6079], ["O", 0.5106, 0.9329, 0.5851], ["O", 0.4203, 0.1263, 0.2933], ["O", 0.4156, 0.4399, 0.5324], ["Ga", 0.7606, 0.2483, 0.8104], ["O", 0.2585, 0.5288, 0.6961], ["O", 0.9247, 0.8613, 0.3848], ["Al", 0.3009, 0.4092, 0.6648], ["O", 0.2946, 0.8294, 0.3056], ["O", 0.0142, 0.0163, 0.7236], ["Al", 0.35, 0.4377, 0.3328], ["O", 0.6205, 0.2788, 0.8455], ["Ga", 0.8471, 0.6999, 0.4304], ["O", 0.2528, 0.0315, 0.3756], ["Al", 0.9931, 0.3944, 0.4933], ["Ga", 0.6087, 0.8062, 0.483], ["O", 0.9825, 0.2524, 0.7326], ["Ga", 0.6128, 0.3566, 0.4285], ["Ga", 0.9602, 0.5596, 0.8071], ["Al", 0.8207, 0.8447, 0.8579], ["O", 0.615, 0.3639, 0.3081], ["O", 0.0387, 0.7456, 0.442], ["Ga", 0.5827, 0.8807, 0.7977], ["O", 0.9699, 0.3451, 0.3664], ["O", 0.0443, 0.884, 0.5358], ["O", 0.6226, 0.0557, 0.8204], ["O", 0.5098, 0.2959, 0.2031], ["O", 0.0791, 0.9335, 0.2888], ["Ga", 0.3708, 0.2899, 0.7743], ["Al", 0.1376, 0.4147, 0.3867], ["Ga", 0.601, 0.4247, 0.6294], ["Ga", 0.8475, 0.8261, 0.5443], ["Al", 0.763, 0.0849, 0.5032], ["O", 0.2901, 0.774, 0.4054], ["Al", 0.7946, 0.5925, 0.7159], ["O", 0.0304, 0.6661, 0.5832], ["O", 0.9188, 0.3889, 0.8319], ["Al", 0.5836, 0.1919, 0.3266], ["O", 0.9348, 0.6079, 0.6797], ["Al", 0.0849, 0.9663, 0.7783], ["Al", 0.6812, 0.5314, 0.335], ["O", 0.744, 0.6573, 0.8759], ["O", 0.6837, 0.9404, 0.7378], ["O", 0.2518, 0.7723, 0.6556], ["O", 0.0921, 0.6793, 0.8496], ["Ga", 0.5146, 0.5938, 0.5772], ["O", 0.2489, 0.7563, 0.5111], ["O", 0.6468, 0.7777, 0.5473], ["O", 0.9595, 0.8803, 0.8216], ["O", 0.7937, 0.7501, 0.6979], ["O", 0.3328, 0.9763, 0.8495], ["Ga", 0.2789, 0.6638, 0.4609], ["O", 0.8284, 0.6755, 0.5026], ["O", 0.851, 0.2392, 0.4666], ["Ga", 0.4449, 0.2824, 0.5148], ["Al", 0.2551, 0.1787, 0.4067], ["O", 0.9835, 0.4015, 0.6456], ["Ga", 0.8114, 0.2223, 0.3961], ["Ga", 0.9668, 0.2456, 0.6086], ["Al", 0.9395, 0.9073, 0.669], ["O", 0.6579, 0.4315, 0.6964], ["O", 0.3836, 0.7669, 0.7897], ["Al", 0.6929, 0.9644, 0.3374], ["Al", 0.7662, 0.5049, 0.5368], ["Al", 0.5825, 0.2398, 0.704], ["Al", 0.9169, 0.8478, 0.3162], ["O", 0.6554, 0.778, 0.8259], ["O", 0.8514, 0.0893, 0.6539], ["O", 0.2266, 0.3121, 0.3778], ["O", 0.524, 0.5394, 0.3566], ["O", 0.3536, 0.6109, 0.5823], ["Al", 0.4621, 0.291, 0.2644], ["O", 0.1052, 0.0873, 0.4477], ["Al", 0.1653, 0.0336, 0.504], ["O", 0.4432, 0.6648, 0.4498], ["O", 0.2511, 0.1897, 0.5357], ["Ga", 0.1184, 0.7469, 0.7057], ["O", 0.3067, 0.977, 0.5798], ["Ga", 0.2327, 0.3466, 0.5558], ["O", 0.1878, 0.15, 0.7932], ["O", 0.812, 0.9325, 0.3016], ["Al", 0.5425, 0.6789, 0.3941], ["Al", 0.3447, 0.7454, 0.3459], ["Ga", 0.4101, 0.9609, 0.5222], ["O", 0.1641, 0.2981, 0.6219], ["O", 0.6938, 0.7522, 0.4315], ["O", 0.7972, 0.0433, 0.3927], ["O", 0.6727, 0.5652, 0.5802], ["O", 0.7027, 0.9858, 0.2248], ["O", 0.7698, 0.4151, 0.5941], ["Ga", 0.394, 0.7615, 0.621], ["O", 0.0604, 0.3365, 0.5422], ["O", 0.5837, 0.9635, 0.4858], ["O", 0.7349, 0.2526, 0.742], ["O", 0.5163, 0.161, 0.5387], ["O", 0.4609, 0.186, 0.7572], ["O", 0.7401, 0.5261, 0.3977], ["Ga", 0.7085, 0.9533, 0.6065], ["Ga", 0.6374, 0.7698, 0.7057], ["O", 0.3591, 0.3613, 0.2796], ["O", 0.0804, 0.8763, 0.6626], ["O", 0.6676, 0.0975, 0.3156], ["O", 0.4812, 0.2358, 0.6439], ["Ga", 0.343, 0.5922, 0.7608], ["Ga", 0.4784, 0.1077, 0.8178], ["Ga", 0.0628, 0.4356, 0.7119], ["O", 0.8011, 0.6746, 0.3048], ["O", 0.6042, 0.1094, 0.6685], ["Al", 0.1049, 0.1969, 0.7433], ["O", 0.4186, 0.2764, 0.4382], ["O", 0.2113, 0.4301, 0.7911], ["Ga", 0.2473, 0.9643, 0.3067], ["O", 0.6352, 0.398, 0.4943], ["O", 0.5239, 0.6273, 0.7475], ["O", 0.9277, 0.5065, 0.5063], ["O", 0.8424, 0.9796, 0.8963], ["Ga", 0.7622, 0.1204, 0.7063], ["O", 0.4779, 0.4269, 0.8169], ["O", 0.8008, 0.1206, 0.5666], ["O", 0.2907, 0.9967, 0.4757], ["O", 0.6437, 0.2305, 0.392], ["O", 0.8383, 0.9698, 0.4911], ["Ga", 0.1578, 0.8396, 0.6093], ["O", 0.1668, 0.8657, 0.7606], ["O", 0.8027, 0.5821, 0.7818], ["Ga", 0.2113, 0.8851, 0.4191], ["O", 0.2771, 0.2994, 0.7161], ["O", 0.0782, 0.5857, 0.7487], ["Ga", 0.6361, 0.5917, 0.812], ["Ga", 0.047, 0.7078, 0.5119], ["Ga", 0.4962, 0.0987, 0.6083], ["O", 0.533, 0.8042, 0.3532], ["Ga", 0.2408, 0.8109, 0.8171], ["Al", 0.93, 0.5191, 0.6237], ["Ga", 0.9137, 0.9902, 0.4262], ["H", 0.6924, 0.9923, 0.1891], ["H", 0.4929, 0.3538, 0.1806], ["H", 0.7974, 0.9458, 0.2659], ["H", 0.6824, 0.0528, 0.2408], ["H", 0.6308, 0.2762, 0.8814], ["H", 0.1648, 0.4379, 0.8207], ["H", 0.761, 0.9772, 0.9105], ["H", 0.807, 0.6227, 0.8832]]}, "structure_after_r2scan": {"lattice_angstrom": [[11.0, 0.0, 0.0], [-5.5, 9.526, 0.0], [0.0, 0.0, 26.608]], "sites_fractional": [["Mo", 0.1188, 0.6611, 0.033], ["S", 0.7852, 0.3286, 0.9746], ["S", 0.7844, 0.3277, 0.0922], ["Mo", 0.2851, 0.9941, 0.0326], ["S", 0.9517, 0.6611, 0.9749], ["S", 0.9524, 0.6612, 0.092], ["Mo", 0.1186, 0.1613, 0.0337], ["S", 0.7849, 0.8287, 0.9761], ["S", 0.7854, 0.8281, 0.0927], ["Mo", 0.2851, 0.4943, 0.0333], ["S", 0.953, 0.1628, 0.9755], ["S", 0.9528, 0.1624, 0.0927], ["Mo", 0.4514, 0.8274, 0.033], ["S", 0.1185, 0.494, 0.9744], ["S", 0.1191, 0.4953, 0.0921], ["Mo", 0.4511, 0.3269, 0.0335], ["S", 0.1176, 0.9945, 0.9744], ["S", 0.1196, 0.9944, 0.092], ["Mo", 0.6179, 0.661, 0.0339], ["S", 0.2847, 0.3272, 0.9747], ["S", 0.2853, 0.328, 0.0923], ["Mo", 0.7862, 0.9959, 0.034], ["S", 0.452, 0.6607, 0.9745], ["S", 0.451, 0.6613, 0.0921], ["Mo", 0.618, 0.1616, 0.0332], ["S", 0.285, 0.827, 0.9739], ["S", 0.2852, 0.828, 0.0915], ["Mo", 0.7848, 0.4946, 0.0336], ["S", 0.4519, 0.1617, 0.974], ["S", 0.4507, 0.1595, 0.0917], ["Mo", 0.952, 0.828, 0.0336], ["S", 0.6173, 0.4938, 0.9752], ["S", 0.6177, 0.4939, 0.0924], ["Mo", 0.9522, 0.3285, 0.0337], ["S", 0.6195, 0.995, 0.9747], ["S", 0.6175, 0.9947, 0.0919], ["O", 0.4811, 0.4851, 0.641], ["O", 0.1542, 0.4798, 0.4539], ["O", 0.2923, 0.5573, 0.3538], ["O", 0.5865, 0.792, 0.6486], ["O", 0.8723, 0.8928, 0.6162], ["O", 0.5219, 0.932, 0.5903], ["O", 0.4248, 0.1295, 0.2959], ["O", 0.4321, 0.4362, 0.5381], ["Ga", 0.7757, 0.2397, 0.8143], ["O", 0.2659, 0.5225, 0.6982], ["O", 0.9327, 0.8653, 0.3867], ["Al", 0.315, 0.4061, 0.6688], ["O", 0.3034, 0.8325, 0.3113], ["O", 0.0306, 0.0179, 0.7295], ["Al", 0.3602, 0.4394, 0.3367], ["O", 0.6393, 0.2757, 0.8495], ["Ga", 0.8564, 0.7012, 0.4331], ["O", 0.2588, 0.0311, 0.3798], ["Al", 0.0069, 0.3932, 0.4967], ["Ga", 0.6332, 0.8186, 0.4863], ["O", 0.9963, 0.2502, 0.7357], ["Ga", 0.6207, 0.3561, 0.4308], ["Ga", 0.9777, 0.5504, 0.8116], ["Al", 0.8347, 0.8526, 0.8572], ["O", 0.6231, 0.3659, 0.3099], ["O", 0.0465, 0.7465, 0.4451], ["Ga", 0.5932, 0.8736, 0.8004], ["O", 0.9824, 0.3518, 0.3709], ["O", 0.0449, 0.8771, 0.5409], ["O", 0.6319, 0.0487, 0.8228], ["O", 0.5159, 0.2915, 0.2053], ["O", 0.0867, 0.9337, 0.2913], ["Ga", 0.3881, 0.2914, 0.7788], ["Al", 0.1497, 0.4184, 0.3909], ["Ga", 0.6162, 0.4267, 0.6338], ["Ga", 0.841, 0.7796, 0.5608], ["Al", 0.763, 0.0913, 0.5061], ["O", 0.3016, 0.7758, 0.4108], ["Al", 0.8081, 0.5887, 0.722], ["O", 0.0332, 0.6652, 0.5878], ["O", 0.937, 0.379, 0.8349], ["Al", 0.5909, 0.193, 0.3272], ["O", 0.9456, 0.6018, 0.6847], ["Al", 0.1045, 0.968, 0.7831], ["Al", 0.6895, 0.5317, 0.3383], ["O", 0.7712, 0.6689, 0.88], ["O", 0.6932, 0.9344, 0.7402], ["O", 0.2612, 0.7662, 0.6591], ["O", 0.1068, 0.6735, 0.8539], ["Ga", 0.526, 0.5962, 0.5805], ["O", 0.2551, 0.7549, 0.5159], ["O", 0.6626, 0.7804, 0.5512], ["O", 0.9794, 0.8802, 0.8263], ["O", 0.806, 0.7459, 0.7054], ["O", 0.3445, 0.9753, 0.8536], ["Ga", 0.2944, 0.667, 0.4665], ["O", 0.8376, 0.6654, 0.5053], ["O", 0.8567, 0.2453, 0.4695], ["Ga", 0.4525, 0.2746, 0.5181], ["Al", 0.2609, 0.1776, 0.4113], ["O", 0.9909, 0.3978, 0.6473], ["Ga", 0.8216, 0.2271, 0.3989], ["Ga", 0.9773, 0.2421, 0.6112], ["Al", 0.9519, 0.9039, 0.6768], ["O", 0.6697, 0.4306, 0.7012], ["O", 0.3939, 0.7617, 0.7939], ["Al", 0.6994, 0.9665, 0.3371], ["Al", 0.7795, 0.497, 0.5382], ["Al", 0.5945, 0.2383, 0.7085], ["Al", 0.9237, 0.8496, 0.3185], ["O", 0.6683, 0.7675, 0.8251], ["O", 0.8606, 0.0891, 0.6566], ["O", 0.2367, 0.3135, 0.3819], ["O", 0.5333, 0.5394, 0.3611], ["O", 0.365, 0.6116, 0.584], ["Al", 0.4693, 0.2942, 0.2661], ["O", 0.1085, 0.0855, 0.4514], ["Al", 0.1628, 0.0274, 0.5083], ["O", 0.4606, 0.6733, 0.455], ["O", 0.2577, 0.1862, 0.5382], ["Ga", 0.1316, 0.7429, 0.7105], ["O", 0.3156, 0.9747, 0.5852], ["Ga", 0.2457, 0.3438, 0.5598], ["O", 0.2062, 0.1508, 0.7983], ["O", 0.8169, 0.9317, 0.3015], ["Al", 0.5535, 0.6803, 0.3985], ["Al", 0.3557, 0.7483, 0.3509], ["Ga", 0.4164, 0.959, 0.5265], ["O", 0.1768, 0.297, 0.6256], ["O", 0.7055, 0.7473, 0.4348], ["O", 0.8084, 0.051, 0.3904], ["O", 0.7011, 0.5842, 0.5854], ["O", 0.7099, 0.9808, 0.2196], ["O", 0.7743, 0.4134, 0.5981], ["Ga", 0.4058, 0.7597, 0.6248], ["O", 0.0726, 0.3318, 0.5449], ["O", 0.583, 0.9637, 0.4909], ["O", 0.7488, 0.2505, 0.7459], ["O", 0.5245, 0.1578, 0.5434], ["O", 0.4755, 0.1849, 0.762], ["O", 0.7507, 0.5252, 0.4005], ["Ga", 0.7209, 0.9502, 0.6092], ["Ga", 0.6454, 0.7616, 0.709], ["O", 0.3693, 0.3667, 0.2827], ["O", 0.091, 0.8707, 0.6686], ["O", 0.6672, 0.0933, 0.3137], ["O", 0.4955, 0.2369, 0.6479], ["Ga", 0.3486, 0.5866, 0.7636], ["Ga", 0.4928, 0.1059, 0.8225], ["Ga", 0.0712, 0.4305, 0.7129], ["O", 0.8079, 0.6759, 0.3083], ["O", 0.6111, 0.1046, 0.6737], ["Al", 0.122, 0.2006, 0.7495], ["O", 0.4265, 0.2732, 0.442], ["O", 0.2261, 0.4207, 0.7949], ["Ga", 0.255, 0.9669, 0.3105], ["O", 0.6448, 0.3901, 0.4974], ["O", 0.5233, 0.617, 0.747], ["O", 0.9421, 0.504, 0.5117], ["O", 0.8446, 0.0058, 0.8786], ["Ga", 0.7701, 0.1149, 0.7098], ["O", 0.4975, 0.4268, 0.8219], ["O", 0.8107, 0.119, 0.5692], ["O", 0.2925, 0.9941, 0.4809], ["O", 0.6525, 0.2314, 0.3927], ["O", 0.8304, 0.9787, 0.4874], ["Ga", 0.1671, 0.8364, 0.6143], ["O", 0.182, 0.8634, 0.7651], ["O", 0.8196, 0.5749, 0.7876], ["Ga", 0.2208, 0.8856, 0.4233], ["O", 0.2936, 0.298, 0.7202], ["O", 0.0935, 0.5801, 0.7524], ["Ga", 0.6596, 0.5862, 0.8198], ["Ga", 0.0549, 0.7074, 0.5154], ["Ga", 0.5052, 0.0951, 0.6133], ["O", 0.544, 0.8058, 0.357], ["Ga", 0.2551, 0.8084, 0.8219], ["Al", 0.9374, 0.5165, 0.6275], ["Ga", 0.9183, 0.9939, 0.4271], ["H", 0.6917, 0.9801, 0.1842], ["H", 0.5352, 0.3653, 0.1818], ["H", 0.8031, 0.9405, 0.2654], ["H", 0.6884, 0.0476, 0.2349], ["H", 0.6538, 0.2794, 0.8855], ["H", 0.1697, 0.4236, 0.8224], ["H", 0.7684, 0.003, 0.8971], ["H", 0.8472, 0.65, 0.8851]]}, "definitions": "The barrier for holes is the channel's valence edge less the insulator's, and that for electrons is the insulator's conduction edge less the channel's. By our own rule, the glass's valence edge passes over one filled level for every 20 anions, which in oxides usually puts it 0.2 to 0.7 eV under the highest, and with nitrogen can put it further. Its conduction edge passes over up to as many empty levels that are spread over fewer than ten atoms.", "run_times": ["r²SCAN and HSE06 on the channel in our DFT code, 2 runs (3 to 12 atoms): 8 to 30 s each on 16 vCPUs (AMD EPYC, Intel Xeon).", "melt, quench and vibrations of the glass with PET-MAD, 6 runs (125 atoms): 1,431 to 3,516 s each on 4 vCPUs (AMD EPYC, Intel Xeon).", "r²SCAN relaxation of the glass in our DFT code, 6 runs (125 atoms): 185 to 654 s each on 16 vCPUs (AMD EPYC, Intel Xeon).", "levels of the glass in our DFT code, once with HSE06 and twice with dielectric-dependent PBE0, 6 runs (125 atoms): 289 to 630 s each on 16 vCPUs (AMD EPYC, Intel Xeon).", "melt and quench of the film with PET-MAD, 16 runs (147 atoms): 2,215 to 3,009 s each on 4 vCPUs (AMD EPYC).", "relaxation of the sheet on the film with PET-MAD and D3, 16 runs (183 atoms): 546 to 911 s each on 4 vCPUs (AMD EPYC).", "r²SCAN+rVV10 relaxation of the stack in our DFT code, 16 runs (183 atoms): 69 to 355 s each on 16 vCPUs (AMD EPYC, Intel Xeon)."]}